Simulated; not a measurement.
{"formula": "LaMgAl11O19", "space_group": "P6_3mc", "property": "band gap", "method": {"name": "HSE06, without phonons or spin–orbit coupling, but for the values that name the coupling", "program": "dft"}, "values": {"band_gap_eV": 6.87, "gap_type": "direct", "valence_top_at": "Γ", "conduction_bottom_at": "Γ", "least_direct_gap_eV": 6.87, "band_gap_with_spin_orbit_eV": 6.82}, "structure": {"cell": {"a": 5.587, "c": 22.082}, "sites": [["La", "2b", "1/3", "2/3", 0.0005], ["Mg", "2b", "1/3", "2/3", 0.2759], ["Al", "2a", 0, 0, 0.252], ["Al", "2a", 0, 0, 0.4859], ["Al", "2b", "1/3", "2/3", 0.4374], ["Al", "2b", "1/3", "2/3", 0.5585], ["Al", "2b", "1/3", "2/3", 0.7233], ["Al", "6c", 0.1668, 0.8332, 0.8561], ["Al", "6c", 0.1685, 0.8315, 0.1411], ["O", "2a", 0, 0, 0.1037], ["O", "2a", 0, 0, 0.4026], ["O", "2b", "1/3", "2/3", 0.1871], ["O", "2b", "1/3", "2/3", 0.8051], ["O", "6c", 0.148, 0.852, 0.3054], ["O", "6c", 0.1566, 0.8434, 0.6983], ["O", "6c", 0.1805, 0.8195, 0.4981], ["O", "6c", 0.4935, 0.5065, 0.9002], ["O", "6c", 0.4963, 0.5037, 0.0972]], "relaxed_in": "r²SCAN", "starting_structure": "a calculated one from the Materials Project"}, "ground_state": {"method": "r²SCAN", "program": "dft", "energy_above_hull_meV_per_atom": 0, "band_gap_eV": 4.97, "magnetic_order": "none"}, "notes_on_the_results": {"notes": ["The gap with spin–orbit coupling is HSE06's, less the 0.05 eV that the coupling takes from the gap in r²SCAN on this structure."], "on_the_method": {"known_error": "In our tests on 19 crystals other than halides to which it gave over 6 eV, HSE06 missed the measured gap, mostly an edge of absorption, by 0.65 eV on average, and was usually too narrow."}}, "run_times": {"this_property": ["HSE06 single point with band energies (64 atoms, 16 k-points, bands at 6 k-points): 1.9 min on 16 vCPUs (AMD EPYC).", "r²SCAN+SOC single point with band energies (64 atoms, 16 k-points, with a search for the band edges over many further k-points): 2.5 min on 16 vCPUs (AMD EPYC).", "Together these used 70 vCPU-minutes.", "Of these, the runs added for a study of the band edges with spin–orbit coupling (methods run: r²SCAN+SOC) used 40 vCPU-minutes.", "A calculation may also rest on runs that weren't added for it."]}}